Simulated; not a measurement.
{"formula": "Mg3TeO6", "space_group": "R-3", "property": "band gap under pressure", "method": {"name": "r²SCAN, from cells of slightly less and more volume with the shape and atoms relaxed, at 0 K", "program": "dft", "known_error": "In our tests of r²SCAN on nine mostly stiff crystals without moments, the gap's dE/d ln V was on average 1.0 eV from the measured one and its dE/dP 7 meV per GPa, though a soft crystal's error per GPa can be many times that."}, "notes": ["The slopes leave out spin–orbit coupling, which can change them.", "The remaining notes are on the crystal's structure and ground state.", "The gap in r²SCAN is typically 20 to 30% too narrow, by our tests."], "caution": "The crystal's structure or ground state is in some doubt; see the notes after the results.", "structure": {"cell": {"a": 8.6, "c": 10.323}, "sites": [["Mg", "18f", 0.0404, 0.2654, 0.2111], ["Te", "3a", 0, 0, 0], ["Te", "3b", 0, 0, 0.5], ["O", "18f", 0.025, 0.1857, 0.8844], ["O", "18f", 0.0291, 0.2017, 0.4006]], "relaxed_in": "r²SCAN", "starting_structure": "a calculated one from the Materials Project"}, "values": {"gap_slope_with_pressure_meV_per_GPa": 53.7, "gap_slope_with_log_volume_eV": -7.35, "least_direct_gap_slope_with_log_volume_eV": -7.76, "hydrostatic_bulk_modulus_GPa": 137}, "ground_state": {"method": "r²SCAN", "program": "dft", "energy_above_hull_meV_per_atom": 0, "band_gap_eV": 3.99, "band_gap_with_spin_orbit_eV": 4.0, "magnetic_order": "none"}, "notes_on_the_results": {"notes": ["With 2% less and more volume (steps of 0.02 in ln V), and the shape and atoms relaxed, the pressure changes by +2.86 and −2.61 GPa, which is a bulk modulus of 137 GPa. Each 1% of volume changes a by 0.31% and c by 0.38%.", "The r²SCAN gap changes by +149 meV when squeezed and by −145 meV when stretched, so dE/d ln V is −7.35 eV and dE/dP is 53.7 meV per GPa.", "The least direct gap changes by +156 meV when squeezed and by −154 meV when stretched, so its dE/d ln V is −7.76 eV and its dE/dP is 56.7 meV per GPa.", "The remaining notes are on the crystal's structure and ground state.", "Learned potentials relaxed some other structures of this formula and put them higher, and DFT didn't calculate them, so one may still be lower."]}, "run_times": {"this_property": ["r²SCAN relaxation in a fixed cell, 5 runs (20 atoms, 196 k-points): from 6 s (1 step) to 15 s (5 steps) on 16 vCPUs (AMD EPYC), summing to 53 s.", "r²SCAN single point with band energies, 3 runs (20 atoms, 54 k-points, bands at 35 k-points): 18 to 19 s each on 4 vCPUs (AMD EPYC), summing to 55 s.", "Together these used 18 vCPU-minutes."]}}